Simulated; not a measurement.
{"formula": "BiHgO2Cl", "space_group": "P2_1/m", "property": "band gap", "method": {"name": "HSE06, without phonons or spin–orbit coupling, but for the values that name the coupling", "program": "dft", "known_error": "In our tests on 150 semiconductors to which it gave 1 to 4 eV, HSE06 missed the measured gap by 0.3 eV on average, and was up to about 1 eV too narrow in ionic ones."}, "notes": ["HSE06's band edges were sought on its k-mesh, at points where the ground state's bands lie at or near their edges, and where its own levels pointed to a narrower gap. So a place that symmetry doesn't fix is usually taken from those bands, and is only rough.", "The change that spin–orbit coupling makes to the gap is from HSE06 made self-consistent with it.", "In our tests on 16 gaps under 4 eV, HSE06 with the coupling was 0.2 eV narrower than measured on average, and it can be 1 eV narrower in an ionic crystal.", "Coordinates of k are in the reciprocal axes of the conventional cell."], "values": {"band_gap_eV": 3.12, "gap_type": "indirect", "valence_top_at": "near k = (0.45, 0, 0.25)", "conduction_bottom_at": "zone-boundary point k = (0, 0, 0.5)", "least_direct_gap_eV": 3.26, "least_direct_gap_at": "zone-boundary point k = (0, 0, 0.5)", "band_gap_with_spin_orbit_eV": 3.06, "least_direct_gap_with_spin_orbit_eV": 3.22}, "structure": {"cell": {"a": 6.137, "b": 4.202, "c": 7.578, "beta": 100.66}, "sites": [["Bi", "2e", 0.1889, 0.25, 0.4079], ["Hg", "2e", 0.1742, 0.25, 0.9137], ["O", "2e", 0.9436, 0.25, 0.582], ["O", "2e", 0.9877, 0.25, 0.1482], ["Cl", "2e", 0.5387, 0.25, 0.8082]], "relaxed_in": "r²SCAN+rVV10", "starting_structure": "a calculated one, made by putting other elements into a structure from the Materials Project or the Crystallography Open Database and relaxing it with the learned potential PET-OMat"}, "ground_state": {"method": "r²SCAN+rVV10", "program": "dft", "energy_above_hull_meV_per_atom": 34, "band_gap_eV": 2.38, "band_gap_with_spin_orbit_eV": 2.34, "magnetic_order": "none"}, "run_times": {"this_property": ["HSE06 single point with band energies, 2 runs (10 atoms): 5 s (24 k-points, bands at 1 k-point) and 15 s (48 k-points, bands at 6 k-points) on 16 vCPUs.", "HSE06+SOC single point with band energies (10 atoms, 24 k-points, bands at 1 k-point): 95 s on 16 vCPUs (Intel Xeon).", "Together these used 31 vCPU-minutes."]}}